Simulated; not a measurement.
{"formula": "YZrIrO6", "space_group": "P-31c", "property": "relaxed structure and formation energy", "method": {"name": "r²SCAN", "program": "our DFT code", "known_error": "On oxides and halides in our tests, it missed measured formation enthalpies by 0.07 eV per atom and volumes by 1% on average. Its competing phases and elements may have used any of our builds. Put on one zero, their energies agreed within 0.13 meV per atom in nine of ten, but about one magnetic run in fifty ended in another state."}, "notes": ["A learned potential took the relaxation's first steps, and DFT finished it. No distortion of lower symmetry was looked for, except any that an order of spins or orbitals brings, so the crystal may be unstable against one.", "The values with spin–orbit coupling rest on a further run, with no atom moved and the spins started along c. All the others leave it out. In our tests on six compounds, our DFT code and VASP differed by 0.01 eV per atom on average in the coupling's effect on the formation energy.", "The hull is built from a list of measured and predicted phases of these elements, in the same method. Most of those were relaxed by a learned potential and then loosely by DFT, which in a few left the potential's cell as it was.", "In our tests the cohesive energies of 22 transition metals missed by 0.4 eV per atom on average, and a compound carries its elements' errors in proportion.", "The formation energy is relative to hcp Y (ferromagnetic in r²SCAN, unlike the real metal; the moments lower that metal by about 40 meV per Y atom), ω-Zr (lower in r²SCAN than its usual form), fcc Ir and O₂ molecules.", "Our list of phases has no other structure of this formula, so none was compared.", "The magnetic orders were compared without spin–orbit coupling, which is strong on Ir, and can change which is lowest.", "r²SCAN can choose the wrong magnetic order, or give one to a crystal that really has none."], "caution": "Some of these results are doubtful; see the notes after them.", "values": {"formation_energy_eV_per_atom": -2.561, "energy_above_hull_meV_per_atom": 103, "cohesive_energy_eV_per_atom": 6.34, "band_gap_eV": 0.37, "gap_is_direct": true, "least_direct_gap_eV": 0.37, "density_g_per_cm3": 6.62, "volume_Å3_per_atom": 13.05, "magnetic_order": "antiferromagnetic", "kind_of_order_is_decided_in_this_method": true, "net_moment_μB_per_formula_unit": 0.0, "formation_energy_with_spin_orbit_eV_per_atom": -2.578, "band_gap_with_spin_orbit_eV": 0.28, "dimensions_of_bonding": 3, "is_polar": false, "nearest_neighbours_Å": {"Ir–O": 1.97, "Zr–O": 2.1, "Y–O": 2.29}, "neighbours": {"Y": "6 O at 2.29 Å [YO₆ octahedron]", "Zr": "6 O at 2.10 Å [ZrO₆ octahedron, angles 80 to 95°]", "Ir": "6 O at 1.97 Å [IrO₆ octahedron]", "O": "1 Ir at 1.97 Å, 1 Zr at 2.10 Å and 1 Y at 2.29 Å"}, "shortest_distances_of_other_pairs_Å": {"Zr–Ir": 3.04, "Y–Zr": 3.9, "Y–Ir": 3.9}, "lowest_mixture_of_other_formulas": [{"formula": "Y2Zr4O11", "space_group": "Cm", "share_of_atoms": 0.472, "formation_energy_eV_per_atom": -3.811, "structure_is_from": "our own calculations"}, {"formula": "IrO2", "space_group": "P4_2/mnm", "share_of_atoms": 0.278, "formation_energy_eV_per_atom": -0.949, "structure_is_from": "the Materials Project"}, {"formula": "Y3IrO7", "space_group": "Cmcm", "share_of_atoms": 0.204, "formation_energy_eV_per_atom": -2.945, "structure_is_from": "Alexandria"}, {"formula": "O2", "space_group": "C2/m", "share_of_atoms": 0.046, "formation_energy_eV_per_atom": -0.028, "structure_is_from": "the Materials Project"}], "energy_above_that_mixture_meV_per_atom": 103}, "structure": {"cell": {"a": 5.265, "c": 9.784}, "sites": [["Y", "2b", 0, 0, 0], ["Zr", "2c", "1/3", "2/3", 0.25], ["Ir", "2d", "2/3", "1/3", 0.25], ["O", "12i", 0.0187, 0.3609, 0.6371]], "relaxed_in": "r²SCAN", "before_relaxation": {"source": "a calculated one from the Alexandria database", "space_group": "P-31c", "cell": {"a": 5.327, "c": 9.869}, "sites": [["Y", "2b", 0, 0, 0], ["Zr", "2c", "1/3", "2/3", 0.25], ["Ir", "2d", "2/3", "1/3", 0.25], ["O", "12i", 0.0185, 0.3595, 0.6372]]}}, "notes_on_the_results": {"notes": ["Through its 6 O, Y shares corners with 6 Zr and 6 Ir. Through its 6 O, Zr shares edges with 3 Ir, and corners with 6 Y. Through its 6 O, Ir shares edges with 3 Zr, and corners with 6 Y.", "The starting structure's symmetry leaves electrons in a partly filled degenerate level, so strains that split it were tried too, and led to this state.", "A distortion to a lower symmetry strains the crystal by up to 0.7% and shifts atoms by up to 0.08 Å, which is averaged out in the structure that is given. Before that averaging, Ir has 6 O (2 at 1.93, 2 at 1.99 and 2 at 2.00 Å).", "The band gap is direct, at a point near k = (0.44, −0.22, 0.46). Here k is in the reciprocal axes of the conventional cell.", "Spin–orbit coupling changes the gap by at most a third, and on average narrows the direct gaps by under a third of the least one, so the bands are taken not to be inverted by it.", "Without a U, the gap in r²SCAN of a compound with moments on an open d shell can be several times too narrow.", "By the formula's charges, its Ir has four 5d electrons, and in an octahedron spin–orbit coupling usually leaves such an ion with no moment (J = 0). So the real crystal may well have no moments on Ir, and no order of them. In our tests K₂OsBr₆ and Ba₂YIrO₆ kept their moments even with the coupling, though both are really non-magnetic (Warzanowski et al., doi:10.1103/PhysRevB.108.125120, 2023; and Hammerath et al., arXiv:1707.06027, 2017)."]}, "run_times": {"relaxation_and_ground_state": ["The learned potential PET-MAD, first guess at the structure, which DFT may not use (18 atoms): 16 s on 4 vCPUs (AMD EPYC).", "Our DFT code, r²SCAN single point, 3 runs (18 atoms): from 11 s (48 k-points, spin-polarised) to 13 s (75 k-points, spin-polarised, light settings) on 4 vCPUs, summing to 36 s.", "Our DFT code, r²SCAN single point, 30 runs (spin-polarised): from 7 s (18 atoms, 75 k-points, light settings) to 2.2 min (36 atoms, 300 k-points) on 16 vCPUs (AMD EPYC), summing to 11 min.", "Our DFT code, r²SCAN relaxation, 4 runs (spin-polarised): from 15 s (18 atoms, 196 k-points, 5 steps) to 2.7 min (36 atoms, 80 k-points, 10 steps) on 16 vCPUs (AMD EPYC), summing to 4.5 min.", "Our DFT code, r²SCAN single point with band energies, 4 runs (18 atoms, spin-polarised): from 13 s (48 k-points, bands at 13 k-points) to 48 s (160 k-points, bands at 163 k-points) on 16 vCPUs (AMD EPYC), summing to 1.9 min.", "Our DFT code, r²SCAN+SOC single point with band energies, 2 runs (18 atoms, 48 k-points): 33 s (bands at 13 k-points) and 46 s (with a search for the band edges over many further k-points) on 16 vCPUs (AMD EPYC).", "Together these used 5.1 vCPU-hours."]}}